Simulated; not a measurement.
{"formula": "Rb2CoAgH6", "space_group": "P-3m1", "property": "refractive index and optical absorption", "method": {"name": "r²SCAN by independent particles, moved to HSE06's gap, without excitons, local fields, phonons or spin–orbit coupling", "program": "dft"}, "notes": ["The onsets share the error of HSE06's gap. In our tests on eight compounds of Cr, Fe, Co or Ni without moments, HSE06's gap was always wider than the measured one, by 0.5 to 2.3 eV, about as much as it lay above plain r²SCAN's.", "The remaining notes are on the crystal's structure and ground state.", "The gap in r²SCAN is typically 20 to 30% too narrow, by our tests."], "caution": "Some of these results are doubtful; see the notes after them.", "values": {"refractive_index_at_long_wavelengths": 1.87, "electronic_permittivity": 3.48, "refractive_index_at_589_nm": 1.93, "refractive_index_at_589_nm_by_polarisation": {"across c": 1.81, "along c": 2.16}, "birefringence_at_long_wavelengths": 0.266, "birefringence_at_589_nm": 0.343, "abbe_number": 16, "onset_of_direct_absorption_at_1_per_μm_eV": 3.64, "onset_above_band_gap_eV": 0.08, "onset_of_direct_absorption_at_10_per_μm_eV": 4.09, "direct_absorption_at_589_nm_per_μm": 0, "efficiency_of_an_ideal_solar_cell_0.5_μm_thick_by_direct_absorption_percent": 0.8}, "structure": {"cell": {"a": 5.869, "c": 5.076}, "sites": [["Rb", "2d", "1/3", "2/3", 0.2366], ["Co", "1a", 0, 0, 0], ["Ag", "1b", 0, 0, 0.5], ["H", "6i", 0.1277, 0.8723, 0.8298]], "relaxed_in": "r²SCAN", "starting_structure": "a guess, made by putting other elements into another crystal's structure, and relaxing or resizing it with learned potentials"}, "ground_state": {"method": "r²SCAN", "program": "dft", "energy_above_hull_meV_per_atom": 0, "magnetic_order": "none"}, "notes_on_the_results": {"notes": ["The shift to HSE06's gap, of 1.06 eV, is probably set by d or f levels. It would then be false for the other transitions, and this spectrum far from the real one.", "Every transition is moved up by 1.06 eV, which makes the least direct gap 3.56 eV, as in HSE06. That is also its band gap.", "The transition across r²SCAN's least direct gap, at L, is forbidden or nearly so: its Kane energy 2|p|²/m is under 0.01 eV. The first transition at that point whose mean Kane energy is 1 eV or more lies 0.53 eV higher.", "Some polarisation reaches 1 per μm at 3.62 eV, and at 3.86 eV all of them do, a spread of 0.24 eV. By axis, it is first reached at 3.86 eV across c and 3.62 eV along c.", "Up to 11 eV, the mean ε₂, smoothed by 0.1 eV, has peaks of 4.1 at 4.5 eV, 4.6 at 6.8 eV, 4.9 at 7.3 eV and 2.0 at 10.5 eV.", "If this gap lies between the filled and the empty d levels of Co, HSE06 may overstate it, since in pyrite it sets such levels over 1 eV farther apart than GW does (Zhang and Jiang, 2021, Front. Chem. 9, 747972). The onsets would then be too high, and the index too low."], "on_the_method": {"known_error": "In our test on pyrite, in which so large a shift was set by d levels, this method put the edge of absorption over 1 eV too high."}}, "run_times": {"this_property": ["HSE06 single point with band energies (10 atoms, 80 k-points, bands at 4 k-points): 12 s on 16 vCPUs (AMD EPYC).", "r²SCAN single point with independent-particle optics (10 atoms, 150 k-points, 68 bands, k·p interpolation between the k-points): 16 s on 4 vCPUs (AMD EPYC).", "r²SCAN single point with independent-particle optics (10 atoms, 150 k-points, 1 k-point for the optics, 21 empty bands): 5 s on 4 vCPUs (AMD EPYC).", "Together these used 4.6 vCPU-minutes."]}}